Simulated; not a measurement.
{"formula": "Sc13Sn2", "space_group": "P-1", "property": "electric field gradients and quadrupole couplings", "method": {"name": "r²SCAN", "program": "dft", "known_error": "In our tests on 74 crystals, none a known magnet or with a U, 83 quadrupole couplings lay typically 10% from the measured ones, but small ones can be far off, and in four salts with nearly degenerate d orbitals Fe's Mössbauer splittings were mostly 1.6 to 3 times too large."}, "notes": ["The gradients are for atoms at rest. Vzz is the tensor's principal value of largest size. A coupling is the size of eQVzz/h, for the isotope's tabulated quadrupole moment Q (Stone, IAEA, INDC(NDS)-0833, 2021). A site's number counts its element's sites in the structure's order.", "Spin–orbit coupling is left out, which can move the gradients at and beside Sn. In our tests it moved some heavy elements' by next to nothing, and Bi's in Bi₂Se₃ by over half.", "The gradients are those of the magnetic state, whose order, uneven filling of the orbitals or slight distortion can give a site a gradient or an asymmetry that the structure's symmetry forbids. Where it makes a site's atoms differ, the largest is given. An NQR line leaves out the hyperfine field of that order, which would split it."], "caution": "Some of these results are doubtful; see the notes after them.", "values": {"sites": {"Sc1": {"Vzz_1e21_V_per_m2": 1.31, "asymmetry": 0.59, "Vzz_axis": "at 54° to its shortest bond (to Sn)", "isotope": "45Sc", "quadrupole_coupling_size_MHz": 6.96, "highest_NQR_line_MHz": 1.44}, "Sc2": {"Vzz_1e21_V_per_m2": -0.62, "asymmetry": 0.89, "Vzz_axis": "at 85° to its shortest bond (to Sn)", "isotope": "45Sc", "quadrupole_coupling_size_MHz": 3.31, "highest_NQR_line_MHz": 0.648}, "Sc3": {"Vzz_1e21_V_per_m2": -1.62, "asymmetry": 0.8, "Vzz_axis": "at 45° to its shortest bond (to Sc)", "isotope": "45Sc", "quadrupole_coupling_size_MHz": 8.61, "highest_NQR_line_MHz": 1.72}, "Sc4": {"Vzz_1e21_V_per_m2": -0.62, "asymmetry": 0.88, "Vzz_axis": "at 51° to its shortest bond (to Sn)", "isotope": "45Sc", "quadrupole_coupling_size_MHz": 3.29, "highest_NQR_line_MHz": 0.647}, "Sc5": {"Vzz_1e21_V_per_m2": -1.97, "asymmetry": 0.98, "isotope": "45Sc", "quadrupole_coupling_size_MHz": 10.5, "highest_NQR_line_MHz": 2.02}, "Sc6": {"Vzz_1e21_V_per_m2": -1.75, "asymmetry": 0.27, "Vzz_axis": "at 89° to its shortest bond (to Sn)", "isotope": "45Sc", "quadrupole_coupling_size_MHz": 9.3, "highest_NQR_line_MHz": 1.98}, "Sc7": {"Vzz_1e21_V_per_m2": 1.37, "asymmetry": 0.81, "Vzz_axis": "at 37° to its shortest bond (to Sn)", "isotope": "45Sc", "quadrupole_coupling_size_MHz": 7.28, "highest_NQR_line_MHz": 1.45}, "Sn": {"Vzz_1e21_V_per_m2": -4.03, "asymmetry": 0.46}}}, "structure": {"cell": {"a": 6.27, "b": 7.887, "c": 8.153, "alpha": 67.34, "beta": 78.1, "gamma": 82.77}, "sites": [["Sc", "1a", 0, 0, 0], ["Sc", "2i", 0.1238, 0.4842, 0.7511], ["Sc", "2i", 0.206, 0.2182, 0.1596], ["Sc", "2i", 0.2679, 0.928, 0.5887], ["Sc", "2i", 0.3107, 0.6561, 0.9782], ["Sc", "2i", 0.3647, 0.4175, 0.3865], ["Sc", "2i", 0.4709, 0.1475, 0.7895], ["Sn", "2i", 0.0582, 0.7712, 0.3781]], "relaxed_in": "r²SCAN", "starting_structure": "a calculated one from the Alexandria database"}, "ground_state": {"method": "r²SCAN", "program": "dft", "energy_above_hull_meV_per_atom": 78, "magnetic_order": "antiferromagnetic", "kind_of_order_is_decided_in_this_method": false}, "notes_on_the_results": {"notes": ["At Sn, a coarser mesh of k-points may change the gradient by up to a quarter, or by 0.04 × 10²¹ V/m² where it is small.", "Where the asymmetry is near 1, Vzz's sign and axis say little.", "The remaining notes are on the crystal's structure and ground state.", "The magnetic order is undecided, since the lowest states are too close to rank with confidence. DFT often gives a metal weak moments that the real one lacks, so this one's may not be real."]}, "run_times": {"this_property": ["r²SCAN single point with electric field gradients, 2 runs (30 atoms, spin-polarised): 5.7 min (90 k-points) and 8.7 min (144 k-points) on 16 vCPUs (AMD EPYC)."]}}